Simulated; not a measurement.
{"formula": "La4Bi3Sb", "space_group": "P2/c", "property": "plasma frequency and Fermi velocity", "method": {"name": "r²SCAN+rVV10", "program": "The DFT code and BoltzTraP2 26.3.1", "known_error": "In our tests on 28 metals, its plasma frequencies missed the measured ones by 13% in the median and were mostly too high, most of all in the magnets Fe and FeSn, at 1.7 and 2.6 times the measured."}, "notes": ["BoltzTraP2 interpolated the bands from 16822 irreducible k-points. The sums over the Fermi surface are at 300 K, without spin–orbit coupling. The plasma frequency is Drude's, unscreened. All electrons are taken to have one mean free path λ, which isn't calculated. Correlations that make electrons heavier are left out."], "caution": "Some of these results are doubtful; see the notes after them.", "values": {"plasma_frequency_eV": 0.98, "rms_fermi_velocity_1e5_m_per_s": 4.1, "resistivity_times_mean_free_path_1e-16_ohm_m2": 220, "lowest_plasma_frequency_eV": 0.96, "highest_plasma_frequency_eV": 1.03, "resistivity_times_mean_free_path_along_best_axis_1e-16_ohm_m2": 203, "resistivity_times_mean_free_path_along_worst_axis_1e-16_ohm_m2": 230}, "structure": {"cell": {"a": 8.084, "b": 9.337, "c": 8.084, "beta": 109.47}, "sites": [["La", "4g", 0.2511, 0.1268, 0.0018], ["La", "4g", 0.2532, 0.3767, 0.4996], ["Bi", "2e", 0, 0.1252, 0.25], ["Bi", "2e", 0, 0.6249, 0.25], ["Bi", "2f", 0.5, 0.8748, 0.25], ["Sb", "2f", 0.5, 0.3752, 0.25]], "relaxed_in": "r²SCAN+rVV10", "starting_structure": "a calculated one from the Alexandria database"}, "ground_state": {"method": "r²SCAN+rVV10", "program": "dft", "energy_above_hull_meV_per_atom": 1, "magnetic_order": "none"}, "notes_on_the_results": {"notes": ["The plasma frequency is 1.03 eV along [10−1], 0.96 along b and 0.96 along [101], with a root mean square of 0.98. On their own k-mesh, these sums have 0.079 states per eV and atom at the Fermi level.", "The resistivity times λ is 203 × 10⁻¹⁶ Ω m² along [10−1], 230 along b and 230 along [101], with a harmonic mean of 220.", "In this method it has few carriers, whose number rests on a slight overlap of the bands, so these figures are only rough.", "The remaining notes are on the crystal's structure and ground state.", "Spin–orbit coupling takes the ground state's density of states at the Fermi level from 0.07 to 0.14 per eV per atom."]}, "run_times": {"this_property": ["r²SCAN+rVV10 single point with band energies, 29 runs (16 atoms, 72 k-points): from 24 s (bands at 46 k-points) to 6.8 min (bands at 1,402 k-points) on 16 vCPUs, summing to 75 min.", "BoltzTraP2, band interpolation and Boltzmann transport, 5 runs (16 atoms, 10 bands): from 2 s (46 irreducible k-points) to 29 s (2,124 irreducible k-points) on 4 vCPUs (AMD EPYC), summing to 42 s.", "BoltzTraP2, band interpolation and Boltzmann transport, 2 runs (16 atoms, 10 bands): 92 s (5,896 irreducible k-points) and 17 min (16,822 irreducible k-points) on 32 vCPUs.", "Together these used 30 vCPU-hours."]}}